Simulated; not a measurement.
{"formula": "Ba3Pt8Sn", "space_group": "R3m", "property": "Bader charges", "method": {"name": "r²SCAN, with Bader's analysis of the density", "program": "our DFT code", "known_error": "In our tests on over 100 crystals, our DFT code's and VASP's mean charges of an element differed by 0.01 e in the median, and by about 0.3 e at most, in perchlorates, where our DFT code's match a calculation with all the electrons."}, "notes": ["Sites are numbered by element in the order of the structure's list, and are given only where an element's atoms differ by 0.05 e or more.", "A Bader charge is not an oxidation state: in a salt it's usually smaller, and in an alloy it also counts how the atoms share the space.", "Our own script averages the atoms' charges, and gives any maximum of the density on a bond between two like atoms of a non-metal or metalloid to those atoms.", "Electrons between the atoms, as in an electride, count as an atom's unless the density has a maximum there.", "The values leave out spin–orbit coupling."], "structure": {"cell": {"a": 5.644, "c": 27.08}, "sites": [["Ba", "3a", 0, 0, 0], ["Ba", "3a", 0, 0, 0.1278], ["Ba", "3a", 0, 0, 0.5105], ["Pt", "3a", 0, 0, 0.3127], ["Pt", "3a", 0, 0, 0.8143], ["Pt", "9b", 0.1657, 0.8343, 0.8995], ["Pt", "9b", 0.1667, 0.8333, 0.396], ["Sn", "3a", 0, 0, 0.6442]], "relaxed_in": "r²SCAN", "starting_structure": "a calculated one from the Alexandria database"}, "values": {"mean_charges_e": {"Ba": 1.25, "Pt": -0.56, "Sn": 0.7}, "charges_of_unlike_sites_e": {"Pt1": -0.47, "Pt2": -0.6, "Pt3": -0.52, "Pt4": -0.6}, "mean_basin_volumes_Å3": {"Ba": 21.4, "Pt": 20.5, "Sn": 20.5}}, "ground_state": {"method": "r²SCAN", "program": "our DFT code", "energy_above_hull_meV_per_atom": 77, "magnetic_order": "none"}, "run_times": {"this_property": ["Our DFT code, r²SCAN single point with Bader charges (12 atoms, 392 k-points): 37 s on 4 vCPUs (AMD EPYC)."]}}